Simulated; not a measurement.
{"formula": "Hf3B4", "space_group": "Immm", "property": "surface energy and work function", "of": {"face": "(1 0 1)", "terminations": ["B, with Hf at 0.40 Å and B at 0.79 Å beneath it as cut", "Hf, with B at 0.38 Å and B at 0.77 Å beneath it as cut"]}, "method": {"name": "r²SCAN on a slab", "program": "dft", "known_error": "In our r²SCAN tests, work functions were 0.2 eV too low on average and up to 0.7 (37 faces of 16 crystals), and five elements' mean surface energies within 21% of measurement; compounds' are untested."}, "notes": ["The surface stress is rough: in our test on one face of a metal, it went from 0.8 to 1.9 N/m with the mesh and the thickness.", "The cut breaks 34.4 Hf–B (2.50 to 2.76 Å), 26.8 Hf–Hf (3.06 to 3.18 Å) and 7.7 B–B (1.85 Å) bonds per nm², for the two new faces together.", "The slab's two sides differ, so its energy and stress are their means, and any pair of numbers is in the order of the terminations.", "The slab is bare and stoichiometric. A learned potential (PET-OMat) chose its cut and starting positions, from which r²SCAN relaxed it, with its middle held. A reconstruction may have been missed, and no other thickness was tried.", "The values leave out spin–orbit coupling."], "values": {"mean_surface_energy_J_per_m2": 3.33, "work_function_eV": [4.56, 3.8], "mean_tensile_surface_stress_averaged_over_directions_N_per_m": 4.2, "outer_atoms_move_out_from_slab_middle_A": [{"B": -0.14}, {"Hf": 0.05}]}, "structure": {"cell": {"a": 3.18, "b": 3.493, "c": 14.617}, "sites": [["Hf", "2a", 0, 0, 0], ["Hf", "4j", 0.5, 0, 0.1834], ["B", "4i", 0, 0, 0.4373], ["B", "4j", 0.5, 0, 0.3721]], "relaxed_in": "r²SCAN", "starting_structure": "a calculated one, made by putting other elements into a structure from the Materials Project or the Crystallography Open Database and relaxing it with the learned potential PET-OMat", "slab": {"atoms": 28, "thickness_A": 12.4, "surface_cell": {"a": 3.49, "b": 7.68, "gamma": 103.1}}}, "ground_state": {"method": "r²SCAN", "program": "dft", "energy_above_hull_meV_per_atom": 9, "magnetic_order": "none"}, "notes_on_the_results": {"notes": ["Another cut of this face gives 3.29 J/m², as the mean of its two sides."]}, "run_times": {"this_property": ["The learned potential PET-OMat, first guess at the structure, which DFT may not use (7 atoms): 10 s on 4 vCPUs (AMD EPYC).", "The learned potential PET-OMat, screening and relaxations of candidate slabs, 3 runs (at most 112 atoms): from 30 s (1 face) to 76 s (13 faces) on 16 vCPUs (Intel Xeon), summing to 2.3 min.", "r²SCAN relaxation in a fixed cell (14 atoms, 132 k-points, cell with vacuum, 5 steps): 67 s on 4 vCPUs (Intel Xeon Platinum 8259CL).", "r²SCAN single point, 2 runs: 36 s (14 atoms, 272 k-points, cell with vacuum) and 55 s (7 atoms, 2,448 k-points) on 4 vCPUs (Intel Xeon 6975P-C).", "r²SCAN relaxation in a fixed cell, 4 runs (cell with vacuum): from 64 s (28 atoms, 55 k-points, 5 steps) to 2.9 min (56 atoms, 30 k-points, 6 steps) on 16 vCPUs (AMD EPYC), summing to 7.3 min.", "r²SCAN single point, 8 runs: from 24 s (7 atoms, 2,688 k-points) to 3.2 min (56 atoms, 64 k-points, cell with vacuum) on 16 vCPUs (AMD EPYC), summing to 9.3 min.", "Together these used 5.3 vCPU-hours.", "These runs were for 5 cuts of its faces together."]}}